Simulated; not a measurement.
{"material": "amorphous Zr₀.₆Si₀.₄O₁.₂₂N₀.₅₂ on 4H-SiC", "family": "amorphous insulators on GaN and silicon carbide", "design": {"channel": "4H-SiC", "host": "Zr", "guest": "Si", "share": 0.4, "nitrogen": 0.3}, "what": "one periodic stack of amorphous Zr₀.₆Si₀.₄O₁.₂₂N₀.₅₂ and 4H-SiC(0001), with two interfaces", "formula": "Zr24C120H24N24O56Si136", "method": "Quenched from the melt with the learned potential PET-MAD, and partly relaxed in r²SCAN with the channel's inner planes held. The barriers use this stack's line-up, HSE06 edges for the channel, and dielectric-dependent PBE0 edges for the vibrating glass. The channel is two mirrored halves, whose backs are capped with hydrogen and face each other across a gap.", "check_against_measurements": {"summary": "Barriers for holes were compared with 18 photoemission values from three groups, mostly of simple oxides on GaN. A change of insulator within one group's values was 0.63 eV off, against 1.03 eV for predicting no change, but among the metal oxides alone it was hardly better than predicting no change. Barriers for electrons failed the same check (1.6 eV off, no better than no change), and oxynitrides, the interface's own dipole and the other properties are unchecked.", "properties": {"barrier for holes": {"bar": "missed, with an error in a change of 0.63 eV, where 0.5 was allowed and predicting no change gives 1.03", "least_change_taken_as_resolved": "0.65 eV"}}, "failed": {"barrier for electrons": "an error in a change of 1.63 eV, against a bar of 0.50 and 1.60 for predicting no change"}}, "known_limit": "Against 12 measured cases on GaN and SiC, ten of this method's conduction edges were within about 0.8 eV, as often high as low. MgO's was about 3 eV too low, and that of an oxide of Al and Ti 1.5 eV too high. So a change in the barrier for electrons between insulators was no better than predicting none.", "caveats": ["By our own rule, a cell is partly crystallised if its cations' strongest Bragg peak is over half a perfect crystal's. Glassy ones have 0.15 to 0.4 of it, and some lie between.", "The hybrid's gaps of these glasses can miss those of real films by about 2 eV either way. Silica's is 9.9 eV against a measured 8.9 (Afanas'ev and Stesmans, 2000), and MgO's barriers on GaN are 2.3 eV for holes and 0.1 for electrons, against a measured 1.2 and 2.8 (Supardan and colleagues, 2019)."], "quench_ps": 13.8, "partly_crystallised": false, "strongest_bragg_peak_of_the_cations": 0.355, "barriers_ev": {"electrons": 0.274, "holes": 1.536}, "r2scan_gap_at_one_k_point_ev": 2.199, "largest_force_left_ev_angstrom": 0.107, "structure_from_learned_potential": {"lattice_angstrom": [[9.228, 5.328, 0.0], [-9.228, 5.328, 0.0], [0.0, 0.0, 45.381]], "sites_fractional": [["Si", 0.9999, 0.5013, 0.6032], ["Si", 0.1631, 0.8389, 0.606], ["Si", 0.9975, 0.0025, 0.6028], ["Si", 0.1684, 0.3434, 0.6048], ["Si", 0.3366, 0.6753, 0.6034], ["Si", 0.3268, 0.1743, 0.6051], ["Si", 0.4984, 0.5089, 0.6028], ["Si", 0.6695, 0.8415, 0.6039], ["Si", 0.4972, 0.0074, 0.607], ["Si", 0.6615, 0.3337, 0.6021], ["Si", 0.8278, 0.6655, 0.6033], ["Si", 0.8364, 0.1695, 0.6047], ["C", 0.1658, 0.6724, 0.5913], ["C", 0.3302, 0.0056, 0.5919], ["C", 0.1644, 0.1726, 0.5904], ["C", 0.3331, 0.5073, 0.5891], ["C", 0.5024, 0.8433, 0.5911], ["C", 0.4966, 0.3377, 0.5902], ["C", 0.6668, 0.673, 0.5895], ["C", 0.8329, 0.0039, 0.5892], ["C", 0.6659, 0.1686, 0.5911], ["C", 0.8309, 0.5, 0.59], ["C", 0.997, 0.8331, 0.5906], ["C", 0.0001, 0.3369, 0.59], ["Si", 0.1666, 0.6679, 0.5489], ["Si", 0.3326, 0.0009, 0.5493], ["Si", 0.1666, 0.168, 0.5487], ["Si", 0.3331, 0.5011, 0.5482], ["Si", 0.5008, 0.8358, 0.5489], ["Si", 0.4989, 0.3337, 0.5484], ["Si", 0.6668, 0.6682, 0.5481], ["Si", 0.833, 0.0006, 0.5482], ["Si", 0.6663, 0.1662, 0.5489], ["Si", 0.8328, 0.4996, 0.5482], ["Si", 0.9997, 0.8331, 0.5486], ["Si", 0.0001, 0.3336, 0.5486], ["C", 0.1667, 0.5, 0.5346], ["C", 0.3333, 0.8333, 0.5346], ["C", 0.1667, 1.0, 0.5346], ["C", 0.3333, 0.3333, 0.5346], ["C", 0.5, 0.6667, 0.5346], ["C", 0.5, 0.1667, 0.5346], ["C", 0.6667, 0.5, 0.5346], ["C", 0.8333, 0.8333, 0.5346], ["C", 0.6667, 1.0, 0.5346], ["C", 0.8333, 0.3333, 0.5346], ["C", 0.0, 0.6667, 0.5346], ["C", 0.0, 0.1667, 0.5346], ["Si", 0.1667, 0.5, 0.4929], ["Si", 0.3333, 0.8333, 0.4929], ["Si", 0.1667, 1.0, 0.4929], ["Si", 0.3333, 0.3333, 0.4929], ["Si", 0.5, 0.6667, 0.4929], ["Si", 0.5, 0.1667, 0.4929], ["Si", 0.6667, 0.5, 0.4929], ["Si", 0.8333, 0.8333, 0.4929], ["Si", 0.6667, 1.0, 0.4929], ["Si", 0.8333, 0.3333, 0.4929], ["Si", 0.0, 0.6667, 0.4929], ["Si", 0.0, 0.1667, 0.4929], ["C", 0.1667, 0.6667, 0.479], ["C", 0.3333, 0.0, 0.479], ["C", 0.1667, 0.1667, 0.479], ["C", 0.3333, 0.5, 0.479], ["C", 0.5, 0.8333, 0.479], ["C", 0.5, 0.3333, 0.479], ["C", 0.6667, 0.6667, 0.479], ["C", 0.8333, 0.0, 0.479], ["C", 0.6667, 0.1667, 0.479], ["C", 0.8333, 0.5, 0.479], ["C", 0.0, 0.8333, 0.479], ["C", 0.0, 0.3333, 0.479], ["Si", 0.1667, 0.6667, 0.4374], ["Si", 0.3333, 0.0, 0.4374], ["Si", 0.1667, 0.1667, 0.4374], ["Si", 0.3333, 0.5, 0.4374], ["Si", 0.5, 0.8333, 0.4374], ["Si", 0.5, 0.3333, 0.4374], ["Si", 0.6667, 0.6667, 0.4374], ["Si", 0.8333, 0.0, 0.4374], ["Si", 0.6667, 0.1667, 0.4374], ["Si", 0.8333, 0.5, 0.4374], ["Si", 0.0, 0.8333, 0.4374], ["Si", 0.0, 0.3333, 0.4374], ["C", 1.0, 0.5, 0.4237], ["C", 0.1667, 0.8333, 0.4237], ["C", 0.0, 0.0, 0.4237], ["C", 0.1667, 0.3333, 0.4237], ["C", 0.3333, 0.6667, 0.4237], ["C", 0.3333, 0.1667, 0.4237], ["C", 0.5, 0.5, 0.4237], ["C", 0.6667, 0.8333, 0.4237], ["C", 0.5, 1.0, 0.4237], ["C", 0.6667, 0.3333, 0.4237], ["C", 0.8333, 0.6667, 0.4237], ["C", 0.8333, 0.1667, 0.4237], ["Si", 1.0, 0.5, 0.3819], ["Si", 0.1667, 0.8333, 0.3819], ["Si", 0.0, 0.0, 0.3819], ["Si", 0.1667, 0.3333, 0.3819], ["Si", 0.3333, 0.6667, 0.3819], ["Si", 0.3333, 0.1667, 0.3819], ["Si", 0.5, 0.5, 0.3819], ["Si", 0.6667, 0.8333, 0.3819], ["Si", 0.5, 1.0, 0.3819], ["Si", 0.6667, 0.3333, 0.3819], ["Si", 0.8333, 0.6667, 0.3819], ["Si", 0.8333, 0.1667, 0.3819], ["C", 0.1667, 0.6667, 0.368], ["C", 0.3333, 0.0, 0.368], ["C", 0.1667, 0.1667, 0.368], ["C", 0.3333, 0.5, 0.368], ["C", 0.5, 0.8333, 0.368], ["C", 0.5, 0.3333, 0.368], ["C", 0.6667, 0.6667, 0.368], ["C", 0.8333, 0.0, 0.368], ["C", 0.6667, 0.1667, 0.368], ["C", 0.8333, 0.5, 0.368], ["C", 0.0, 0.8333, 0.368], ["C", 0.0, 0.3333, 0.368], ["H", 0.1667, 0.6667, 0.3445], ["H", 0.3333, 0.0, 0.3445], ["H", 0.1667, 0.1667, 0.3445], ["H", 0.3333, 0.5, 0.3445], ["H", 0.5, 0.8333, 0.3445], ["H", 0.5, 0.3333, 0.3445], ["H", 0.6667, 0.6667, 0.3445], ["H", 0.8333, 0.0, 0.3445], ["H", 0.6667, 0.1667, 0.3445], ["H", 0.8333, 0.5, 0.3445], ["H", 0.0, 0.8333, 0.3445], ["H", 0.0, 0.3333, 0.3445], ["Si", 0.997, 0.4991, 0.9996], ["Si", 0.1651, 0.8311, 0.9997], ["Si", 0.0011, 0.9953, 0.9997], ["Si", 0.1689, 0.3301, 0.9972], ["Si", 0.3291, 0.6626, 0.9996], ["Si", 0.3316, 0.1691, 0.9995], ["Si", 0.4984, 0.4989, 0.0032], ["Si", 0.6677, 0.8305, 0.0003], ["Si", 0.4973, 0.003, 0.9974], ["Si", 0.6642, 0.3313, 0.0029], ["Si", 0.8305, 0.6651, 0.0009], ["Si", 0.832, 0.1611, 0.9977], ["C", 0.1636, 0.6633, 0.0137], ["C", 0.332, 0.0001, 0.013], ["C", 0.1656, 0.1664, 0.0137], ["C", 0.3285, 0.4969, 0.0139], ["C", 0.4988, 0.834, 0.0116], ["C", 0.4987, 0.3317, 0.0155], ["C", 0.667, 0.6671, 0.0155], ["C", 0.8326, 0.9982, 0.0133], ["C", 0.6664, 0.1632, 0.0129], ["C", 0.8331, 0.4994, 0.0147], ["C", 0.9988, 0.8288, 0.0141], ["C", 0.9995, 0.331, 0.0108], ["Si", 0.1657, 0.6658, 0.0553], ["Si", 0.3332, 0.0002, 0.0549], ["Si", 0.1667, 0.1671, 0.055], ["Si", 0.3314, 0.4989, 0.0555], ["Si", 0.4998, 0.8339, 0.0546], ["Si", 0.4994, 0.3327, 0.0563], ["Si", 0.6674, 0.6675, 0.0563], ["Si", 0.8332, 1.0, 0.0551], ["Si", 0.6665, 0.1651, 0.0551], ["Si", 0.8339, 0.5005, 0.056], ["Si", 0.0, 0.8327, 0.0555], ["Si", 0.0001, 0.3326, 0.0544], ["C", 0.1667, 0.5, 0.0692], ["C", 0.3333, 0.8333, 0.0692], ["C", 0.1667, 1.0, 0.0692], ["C", 0.3333, 0.3333, 0.0692], ["C", 0.5, 0.6667, 0.0692], ["C", 0.5, 0.1667, 0.0692], ["C", 0.6667, 0.5, 0.0692], ["C", 0.8333, 0.8333, 0.0692], ["C", 0.6667, 1.0, 0.0692], ["C", 0.8333, 0.3333, 0.0692], ["C", 0.0, 0.6667, 0.0692], ["C", 0.0, 0.1667, 0.0692], ["Si", 0.1667, 0.5, 0.111], ["Si", 0.3333, 0.8333, 0.111], ["Si", 0.1667, 1.0, 0.111], ["Si", 0.3333, 0.3333, 0.111], ["Si", 0.5, 0.6667, 0.111], ["Si", 0.5, 0.1667, 0.111], ["Si", 0.6667, 0.5, 0.111], ["Si", 0.8333, 0.8333, 0.111], ["Si", 0.6667, 1.0, 0.111], ["Si", 0.8333, 0.3333, 0.111], ["Si", 0.0, 0.6667, 0.111], ["Si", 0.0, 0.1667, 0.111], ["C", 0.1667, 0.6667, 0.1249], ["C", 0.3333, 0.0, 0.1249], ["C", 0.1667, 0.1667, 0.1249], ["C", 0.3333, 0.5, 0.1249], ["C", 0.5, 0.8333, 0.1249], ["C", 0.5, 0.3333, 0.1249], ["C", 0.6667, 0.6667, 0.1249], ["C", 0.8333, 0.0, 0.1249], ["C", 0.6667, 0.1667, 0.1249], ["C", 0.8333, 0.5, 0.1249], ["C", 0.0, 0.8333, 0.1249], ["C", 0.0, 0.3333, 0.1249], ["Si", 0.1667, 0.6667, 0.1665], ["Si", 0.3333, 0.0, 0.1665], ["Si", 0.1667, 0.1667, 0.1665], ["Si", 0.3333, 0.5, 0.1665], ["Si", 0.5, 0.8333, 0.1665], ["Si", 0.5, 0.3333, 0.1665], ["Si", 0.6667, 0.6667, 0.1665], ["Si", 0.8333, 0.0, 0.1665], ["Si", 0.6667, 0.1667, 0.1665], ["Si", 0.8333, 0.5, 0.1665], ["Si", 0.0, 0.8333, 0.1665], ["Si", 0.0, 0.3333, 0.1665], ["C", 1.0, 0.5, 0.1802], ["C", 0.1667, 0.8333, 0.1802], ["C", 0.0, 0.0, 0.1802], ["C", 0.1667, 0.3333, 0.1802], ["C", 0.3333, 0.6667, 0.1802], ["C", 0.3333, 0.1667, 0.1802], ["C", 0.5, 0.5, 0.1802], ["C", 0.6667, 0.8333, 0.1802], ["C", 0.5, 1.0, 0.1802], ["C", 0.6667, 0.3333, 0.1802], ["C", 0.8333, 0.6667, 0.1802], ["C", 0.8333, 0.1667, 0.1802], ["Si", 1.0, 0.5, 0.2219], ["Si", 0.1667, 0.8333, 0.2219], ["Si", 0.0, 0.0, 0.2219], ["Si", 0.1667, 0.3333, 0.2219], ["Si", 0.3333, 0.6667, 0.2219], ["Si", 0.3333, 0.1667, 0.2219], ["Si", 0.5, 0.5, 0.2219], ["Si", 0.6667, 0.8333, 0.2219], ["Si", 0.5, 1.0, 0.2219], ["Si", 0.6667, 0.3333, 0.2219], ["Si", 0.8333, 0.6667, 0.2219], ["Si", 0.8333, 0.1667, 0.2219], ["C", 0.1667, 0.6667, 0.2358], ["C", 0.3333, 0.0, 0.2358], ["C", 0.1667, 0.1667, 0.2358], ["C", 0.3333, 0.5, 0.2358], ["C", 0.5, 0.8333, 0.2358], ["C", 0.5, 0.3333, 0.2358], ["C", 0.6667, 0.6667, 0.2358], ["C", 0.8333, 0.0, 0.2358], ["C", 0.6667, 0.1667, 0.2358], ["C", 0.8333, 0.5, 0.2358], ["C", 0.0, 0.8333, 0.2358], ["C", 0.0, 0.3333, 0.2358], ["H", 0.1667, 0.6667, 0.2594], ["H", 0.3333, 0.0, 0.2594], ["H", 0.1667, 0.1667, 0.2594], ["H", 0.3333, 0.5, 0.2594], ["H", 0.5, 0.8333, 0.2594], ["H", 0.5, 0.3333, 0.2594], ["H", 0.6667, 0.6667, 0.2594], ["H", 0.8333, 0.0, 0.2594], ["H", 0.6667, 0.1667, 0.2594], ["H", 0.8333, 0.5, 0.2594], ["H", 0.0, 0.8333, 0.2594], ["H", 0.0, 0.3333, 0.2594], ["Si", 0.8175, 0.1231, 0.8072], ["Zr", 0.8992, 0.3867, 0.7491], ["O", 0.908, 0.2532, 0.83], ["N", 0.1442, 0.8963, 0.7106], ["O", 0.9956, 0.6206, 0.7406], ["N", 0.0028, 0.9891, 0.9633], ["O", 0.155, 0.6586, 0.9019], ["N", 0.49, 0.0308, 0.6454], ["O", 0.1761, 0.3253, 0.9601], ["O", 0.219, 0.3417, 0.798], ["N", 0.3495, 0.1939, 0.9625], ["Zr", 0.6649, 0.0042, 0.9272], ["O", 0.2337, 0.9266, 0.7652], ["Zr", 0.5191, 0.9191, 0.6834], ["N", 0.3328, 0.4007, 0.6902], ["N", 0.5039, 0.5154, 0.9666], ["Zr", 0.6433, 0.3183, 0.8803], ["O", 0.8465, 0.1601, 0.6402], ["O", 0.5053, 0.5313, 0.6385], ["O", 0.0478, 0.2972, 0.8981], ["O", 0.8294, 0.0006, 0.9115], ["N", 0.8025, 0.6389, 0.9622], ["Si", 0.1479, 0.9897, 0.7421], ["O", 0.7192, 0.0308, 0.6925], ["O", 0.4172, 0.144, 0.8681], ["Zr", 0.3792, 0.2922, 0.7721], ["O", 0.3997, 0.8029, 0.8665], ["Si", 0.8084, 0.4875, 0.9522], ["Zr", 0.1857, 0.3268, 0.7241], ["N", 0.5966, 0.6035, 0.9156], ["Zr", 0.5354, 0.69, 0.7396], ["Zr", 0.7767, 0.6182, 0.8274], ["Zr", 0.2769, 0.5557, 0.7941], ["O", 0.1547, 0.8483, 0.6427], ["O", 0.0961, 0.1655, 0.6863], ["Zr", 0.9528, 0.4541, 0.8224], ["O", 0.1746, 0.5719, 0.8322], ["O", 0.9796, 0.6644, 0.835], ["Si", 0.653, 0.6546, 0.9501], ["Zr", 0.2999, 0.7954, 0.9354], ["N", 0.3301, 0.445, 0.889], ["N", 0.4949, 0.0183, 0.958], ["O", 0.6945, 0.6545, 0.7396], ["O", 0.9665, 0.4987, 0.962], ["O", 0.4931, 0.8099, 0.9174], ["O", 0.8915, 0.4242, 0.8688], ["Si", 0.3104, 0.0205, 0.7975], ["O", 0.1952, 0.5407, 0.716], ["O", 0.9945, 0.9987, 0.6381], ["O", 0.3483, 0.6914, 0.6389], ["O", 0.5526, 0.358, 0.742], ["Zr", 0.892, 0.7345, 0.7218], ["N", 0.1873, 0.3631, 0.6419], ["Si", 0.1799, 0.2906, 0.88], ["O", 0.9821, 0.6699, 0.6837], ["Zr", 0.2862, 0.5564, 0.6735], ["Zr", 0.9969, 0.4559, 0.9047], ["O", 0.6438, 0.3231, 0.6401], ["N", 0.7712, 0.781, 0.8025], ["O", 0.4764, 0.6714, 0.8099], ["Zr", 0.3953, 0.3843, 0.9327], ["O", 0.9781, 0.2779, 0.7329], ["O", 0.3209, 0.0046, 0.9175], ["O", 0.1272, 0.215, 0.8482], ["Zr", 0.6402, 0.6707, 0.6684], ["O", 0.1743, 0.8215, 0.964], ["O", 0.6406, 0.2241, 0.8361], ["N", 0.3312, 0.9129, 0.8218], ["O", 0.3694, 0.4831, 0.7554], ["N", 0.5019, 0.7125, 0.6943], ["N", 0.6569, 0.97, 0.8204], ["N", 0.2301, 0.1156, 0.8042], ["O", 0.8315, 0.1464, 0.9606], ["O", 0.361, 0.7357, 0.7641], ["O", 0.6341, 0.1082, 0.8918], ["O", 0.8321, 0.8286, 0.6882], ["Si", 0.8498, 0.9152, 0.7757], ["O", 0.8052, 0.6358, 0.6394], ["Si", 0.4344, 0.1296, 0.9423], ["O", 0.6494, 0.7353, 0.8534], ["O", 0.2632, 0.7672, 0.686], ["Si", 0.649, 0.2639, 0.8004], ["Si", 0.6387, 0.7968, 0.8209], ["O", 0.3135, 0.6622, 0.9637], ["Zr", 0.196, 0.7624, 0.852], ["N", 0.9449, 0.0794, 0.7962], ["Si", 0.4851, 0.1827, 0.6555], ["Zr", 0.5198, 0.005, 0.8506], ["Zr", 0.8348, 0.4882, 0.6645], ["Si", 0.6129, 0.3599, 0.7104], ["O", 0.6723, 0.8118, 0.9634], ["N", 0.7622, 0.4491, 0.8001], ["N", 0.9681, 0.9044, 0.7518], ["Zr", 0.4951, 0.6583, 0.8865], ["O", 0.6781, 0.3397, 0.9667], ["O", 0.4592, 0.9395, 0.7259], ["N", 0.2329, 0.1732, 0.7424], ["O", 0.8043, 0.4463, 0.9176], ["O", 0.9885, 0.4944, 0.6397], ["Zr", 0.2166, 0.738, 0.7323], ["Si", 0.1423, 0.8155, 0.6775], ["Zr", 0.0068, 0.1222, 0.9365], ["O", 0.6509, 0.477, 0.8584], ["O", 0.1542, 0.9092, 0.8724], ["Zr", 0.5509, 0.976, 0.7665], ["O", 0.5103, 0.2157, 0.6906], ["N", 0.748, 0.1963, 0.7806], ["Zr", 0.8864, 0.0374, 0.6696], ["N", 0.4809, 0.1556, 0.7852], ["O", 0.6815, 0.8471, 0.6408], ["N", 0.3359, 0.1948, 0.6444], ["O", 0.0563, 0.4777, 0.7814], ["O", 0.513, 0.2736, 0.9188], ["Si", 0.2423, 0.2706, 0.6638], ["O", 0.7777, 0.3748, 0.7092], ["Si", 0.1179, 0.1765, 0.8126], ["O", 0.6673, 0.5075, 0.6897], ["O", 0.1975, 0.1599, 0.8998], ["N", 0.6877, 0.9015, 0.7598], ["Si", 0.2694, 0.0572, 0.8875]]}, "structure_after_r2scan": {"lattice_angstrom": [[9.228, 5.328, 0.0], [-9.228, 5.328, 0.0], [0.0, 0.0, 45.381]], "sites_fractional": [["Si", 0.0012, 0.4991, 0.6028], ["Si", 0.1645, 0.8363, 0.6057], ["Si", 0.9982, 1.0, 0.6028], ["Si", 0.1693, 0.3397, 0.6048], ["Si", 0.3371, 0.6724, 0.6033], ["Si", 0.3281, 0.1709, 0.6048], ["Si", 0.4986, 0.5067, 0.6031], ["Si", 0.6698, 0.8392, 0.6039], ["Si", 0.4984, 0.0046, 0.6064], ["Si", 0.6624, 0.3315, 0.6019], ["Si", 0.8294, 0.6631, 0.6032], ["Si", 0.8376, 0.1676, 0.6047], ["C", 0.1669, 0.6705, 0.5911], ["C", 0.3311, 0.003, 0.5916], ["C", 0.1651, 0.1696, 0.5902], ["C", 0.3334, 0.5047, 0.5892], ["C", 0.5028, 0.8405, 0.5909], ["C", 0.4976, 0.3362, 0.5903], ["C", 0.6676, 0.6708, 0.5897], ["C", 0.8335, 0.0017, 0.5892], ["C", 0.6672, 0.167, 0.5909], ["C", 0.8319, 0.4981, 0.5899], ["C", 0.9981, 0.8311, 0.5906], ["C", 0.0013, 0.3347, 0.59], ["Si", 0.1668, 0.6676, 0.5488], ["Si", 0.3327, 0.0003, 0.5492], ["Si", 0.1667, 0.1674, 0.5486], ["Si", 0.3331, 0.5006, 0.5482], ["Si", 0.501, 0.8353, 0.5489], ["Si", 0.499, 0.3336, 0.5484], ["Si", 0.667, 0.6678, 0.5483], ["Si", 0.8331, 0.0002, 0.5482], ["Si", 0.6668, 0.1659, 0.5488], ["Si", 0.8329, 0.4992, 0.5481], ["Si", 0.9997, 0.8326, 0.5486], ["Si", 0.0004, 0.3331, 0.5485], ["C", 0.1667, 0.5, 0.5346], ["C", 0.3333, 0.8333, 0.5346], ["C", 0.1667, 1.0, 0.5346], ["C", 0.3333, 0.3333, 0.5346], ["C", 0.5, 0.6667, 0.5346], ["C", 0.5, 0.1667, 0.5346], ["C", 0.6667, 0.5, 0.5346], ["C", 0.8333, 0.8333, 0.5346], ["C", 0.6667, 1.0, 0.5346], ["C", 0.8333, 0.3333, 0.5346], ["C", 0.0, 0.6667, 0.5346], ["C", 0.0, 0.1667, 0.5346], ["Si", 0.1667, 0.5, 0.4929], ["Si", 0.3333, 0.8333, 0.4929], ["Si", 0.1667, 1.0, 0.4929], ["Si", 0.3333, 0.3333, 0.4929], ["Si", 0.5, 0.6667, 0.4929], ["Si", 0.5, 0.1667, 0.4929], ["Si", 0.6667, 0.5, 0.4929], ["Si", 0.8333, 0.8333, 0.4929], ["Si", 0.6667, 1.0, 0.4929], ["Si", 0.8333, 0.3333, 0.4929], ["Si", 0.0, 0.6667, 0.4929], ["Si", 0.0, 0.1667, 0.4929], ["C", 0.1667, 0.6667, 0.479], ["C", 0.3333, 0.0, 0.479], ["C", 0.1667, 0.1667, 0.479], ["C", 0.3333, 0.5, 0.479], ["C", 0.5, 0.8333, 0.479], ["C", 0.5, 0.3333, 0.479], ["C", 0.6667, 0.6667, 0.479], ["C", 0.8333, 0.0, 0.479], ["C", 0.6667, 0.1667, 0.479], ["C", 0.8333, 0.5, 0.479], ["C", 0.0, 0.8333, 0.479], ["C", 0.0, 0.3333, 0.479], ["Si", 0.1667, 0.6667, 0.4374], ["Si", 0.3333, 0.0, 0.4374], ["Si", 0.1667, 0.1667, 0.4374], ["Si", 0.3333, 0.5, 0.4374], ["Si", 0.5, 0.8333, 0.4374], ["Si", 0.5, 0.3333, 0.4374], ["Si", 0.6667, 0.6667, 0.4374], ["Si", 0.8333, 0.0, 0.4374], ["Si", 0.6667, 0.1667, 0.4374], ["Si", 0.8333, 0.5, 0.4374], ["Si", 0.0, 0.8333, 0.4374], ["Si", 0.0, 0.3333, 0.4374], ["C", 1.0, 0.5, 0.4237], ["C", 0.1667, 0.8333, 0.4237], ["C", 0.0, 0.0, 0.4237], ["C", 0.1667, 0.3333, 0.4237], ["C", 0.3333, 0.6667, 0.4237], ["C", 0.3333, 0.1667, 0.4237], ["C", 0.5, 0.5, 0.4237], ["C", 0.6667, 0.8333, 0.4237], ["C", 0.5, 1.0, 0.4237], ["C", 0.6667, 0.3333, 0.4237], ["C", 0.8333, 0.6667, 0.4237], ["C", 0.8333, 0.1667, 0.4237], ["Si", 1.0, 0.5, 0.3819], ["Si", 0.1667, 0.8333, 0.3819], ["Si", 0.0, 0.0, 0.3819], ["Si", 0.1667, 0.3333, 0.3819], ["Si", 0.3333, 0.6667, 0.3819], ["Si", 0.3333, 0.1667, 0.3819], ["Si", 0.5, 0.5, 0.3819], ["Si", 0.6667, 0.8333, 0.3819], ["Si", 0.5, 1.0, 0.3819], ["Si", 0.6667, 0.3333, 0.3819], ["Si", 0.8333, 0.6667, 0.3819], ["Si", 0.8333, 0.1667, 0.3819], ["C", 0.1667, 0.6667, 0.368], ["C", 0.3333, 0.0, 0.368], ["C", 0.1667, 0.1667, 0.368], ["C", 0.3333, 0.5, 0.368], ["C", 0.5, 0.8333, 0.368], ["C", 0.5, 0.3333, 0.368], ["C", 0.6667, 0.6667, 0.368], ["C", 0.8333, 0.0, 0.368], ["C", 0.6667, 0.1667, 0.368], ["C", 0.8333, 0.5, 0.368], ["C", 0.0, 0.8333, 0.368], ["C", 0.0, 0.3333, 0.368], ["H", 0.1667, 0.6667, 0.3445], ["H", 0.3333, 0.0, 0.3445], ["H", 0.1667, 0.1667, 0.3445], ["H", 0.3333, 0.5, 0.3445], ["H", 0.5, 0.8333, 0.3445], ["H", 0.5, 0.3333, 0.3445], ["H", 0.6667, 0.6667, 0.3445], ["H", 0.8333, 0.0, 0.3445], ["H", 0.6667, 0.1667, 0.3445], ["H", 0.8333, 0.5, 0.3445], ["H", 0.0, 0.8333, 0.3445], ["H", 0.0, 0.3333, 0.3445], ["Si", 0.9979, 0.498, 0.9997], ["Si", 0.1663, 0.8298, 0.9997], ["Si", 0.002, 0.9942, 0.9997], ["Si", 0.1695, 0.3289, 0.9973], ["Si", 0.33, 0.6613, 0.9999], ["Si", 0.333, 0.1676, 0.9994], ["Si", 0.499, 0.4976, 0.003], ["Si", 0.668, 0.829, 0.0003], ["Si", 0.4982, 0.0013, 0.9976], ["Si", 0.6657, 0.3307, 0.0027], ["Si", 0.8317, 0.6637, 0.0008], ["Si", 0.8331, 0.1604, 0.9977], ["C", 0.1645, 0.6624, 0.0138], ["C", 0.3328, 0.9989, 0.013], ["C", 0.1667, 0.1653, 0.0137], ["C", 0.3296, 0.496, 0.0139], ["C", 0.4997, 0.8327, 0.0117], ["C", 0.4999, 0.3308, 0.0153], ["C", 0.6676, 0.6659, 0.0153], ["C", 0.8331, 0.997, 0.0133], ["C", 0.6673, 0.1626, 0.0128], ["C", 0.8341, 0.4983, 0.0148], ["C", 1.0, 0.8279, 0.0139], ["C", 0.0003, 0.3303, 0.0108], ["Si", 0.1658, 0.6655, 0.0553], ["Si", 0.3333, 1.0, 0.0549], ["Si", 0.1669, 0.1668, 0.055], ["Si", 0.3316, 0.4986, 0.0554], ["Si", 0.5, 0.8337, 0.0547], ["Si", 0.4995, 0.3325, 0.0561], ["Si", 0.6675, 0.6671, 0.0562], ["Si", 0.8332, 0.9997, 0.055], ["Si", 0.6666, 0.165, 0.0551], ["Si", 0.834, 0.5004, 0.056], ["Si", 0.0001, 0.8323, 0.0554], ["Si", 0.0003, 0.3325, 0.0544], ["C", 0.1667, 0.5, 0.0692], ["C", 0.3333, 0.8333, 0.0692], ["C", 0.1667, 1.0, 0.0692], ["C", 0.3333, 0.3333, 0.0692], ["C", 0.5, 0.6667, 0.0692], ["C", 0.5, 0.1667, 0.0692], ["C", 0.6667, 0.5, 0.0692], ["C", 0.8333, 0.8333, 0.0692], ["C", 0.6667, 1.0, 0.0692], ["C", 0.8333, 0.3333, 0.0692], ["C", 0.0, 0.6667, 0.0692], ["C", 0.0, 0.1667, 0.0692], ["Si", 0.1667, 0.5, 0.111], ["Si", 0.3333, 0.8333, 0.111], ["Si", 0.1667, 1.0, 0.111], ["Si", 0.3333, 0.3333, 0.111], ["Si", 0.5, 0.6667, 0.111], ["Si", 0.5, 0.1667, 0.111], ["Si", 0.6667, 0.5, 0.111], ["Si", 0.8333, 0.8333, 0.111], ["Si", 0.6667, 1.0, 0.111], ["Si", 0.8333, 0.3333, 0.111], ["Si", 0.0, 0.6667, 0.111], ["Si", 0.0, 0.1667, 0.111], ["C", 0.1667, 0.6667, 0.1249], ["C", 0.3333, 0.0, 0.1249], ["C", 0.1667, 0.1667, 0.1249], ["C", 0.3333, 0.5, 0.1249], ["C", 0.5, 0.8333, 0.1249], ["C", 0.5, 0.3333, 0.1249], ["C", 0.6667, 0.6667, 0.1249], ["C", 0.8333, 0.0, 0.1249], ["C", 0.6667, 0.1667, 0.1249], ["C", 0.8333, 0.5, 0.1249], ["C", 0.0, 0.8333, 0.1249], ["C", 0.0, 0.3333, 0.1249], ["Si", 0.1667, 0.6667, 0.1665], ["Si", 0.3333, 0.0, 0.1665], ["Si", 0.1667, 0.1667, 0.1665], ["Si", 0.3333, 0.5, 0.1665], ["Si", 0.5, 0.8333, 0.1665], ["Si", 0.5, 0.3333, 0.1665], ["Si", 0.6667, 0.6667, 0.1665], ["Si", 0.8333, 0.0, 0.1665], ["Si", 0.6667, 0.1667, 0.1665], ["Si", 0.8333, 0.5, 0.1665], ["Si", 0.0, 0.8333, 0.1665], ["Si", 0.0, 0.3333, 0.1665], ["C", 1.0, 0.5, 0.1802], ["C", 0.1667, 0.8333, 0.1802], ["C", 0.0, 0.0, 0.1802], ["C", 0.1667, 0.3333, 0.1802], ["C", 0.3333, 0.6667, 0.1802], ["C", 0.3333, 0.1667, 0.1802], ["C", 0.5, 0.5, 0.1802], ["C", 0.6667, 0.8333, 0.1802], ["C", 0.5, 1.0, 0.1802], ["C", 0.6667, 0.3333, 0.1802], ["C", 0.8333, 0.6667, 0.1802], ["C", 0.8333, 0.1667, 0.1802], ["Si", 1.0, 0.5, 0.2219], ["Si", 0.1667, 0.8333, 0.2219], ["Si", 0.0, 0.0, 0.2219], ["Si", 0.1667, 0.3333, 0.2219], ["Si", 0.3333, 0.6667, 0.2219], ["Si", 0.3333, 0.1667, 0.2219], ["Si", 0.5, 0.5, 0.2219], ["Si", 0.6667, 0.8333, 0.2219], ["Si", 0.5, 1.0, 0.2219], ["Si", 0.6667, 0.3333, 0.2219], ["Si", 0.8333, 0.6667, 0.2219], ["Si", 0.8333, 0.1667, 0.2219], ["C", 0.1667, 0.6667, 0.2358], ["C", 0.3333, 0.0, 0.2358], ["C", 0.1667, 0.1667, 0.2358], ["C", 0.3333, 0.5, 0.2358], ["C", 0.5, 0.8333, 0.2358], ["C", 0.5, 0.3333, 0.2358], ["C", 0.6667, 0.6667, 0.2358], ["C", 0.8333, 0.0, 0.2358], ["C", 0.6667, 0.1667, 0.2358], ["C", 0.8333, 0.5, 0.2358], ["C", 0.0, 0.8333, 0.2358], ["C", 0.0, 0.3333, 0.2358], ["H", 0.1667, 0.6667, 0.2594], ["H", 0.3333, 0.0, 0.2594], ["H", 0.1667, 0.1667, 0.2594], ["H", 0.3333, 0.5, 0.2594], ["H", 0.5, 0.8333, 0.2594], ["H", 0.5, 0.3333, 0.2594], ["H", 0.6667, 0.6667, 0.2594], ["H", 0.8333, 0.0, 0.2594], ["H", 0.6667, 0.1667, 0.2594], ["H", 0.8333, 0.5, 0.2594], ["H", 0.0, 0.8333, 0.2594], ["H", 0.0, 0.3333, 0.2594], ["Si", 0.8257, 0.1126, 0.807], ["Zr", 0.9052, 0.3796, 0.7489], ["O", 0.9155, 0.2431, 0.8299], ["N", 0.1515, 0.8879, 0.7103], ["O", 0.0032, 0.6119, 0.7399], ["N", 0.0025, 0.9859, 0.9633], ["O", 0.1603, 0.6502, 0.9013], ["N", 0.4942, 0.0267, 0.6449], ["O", 0.1766, 0.3215, 0.9602], ["O", 0.2263, 0.3321, 0.7975], ["N", 0.351, 0.1889, 0.9621], ["Zr", 0.6662, 0.9951, 0.9277], ["O", 0.24, 0.9167, 0.7649], ["Zr", 0.5227, 0.9081, 0.6814], ["N", 0.3373, 0.3886, 0.6902], ["N", 0.5054, 0.5136, 0.9662], ["Zr", 0.6472, 0.3081, 0.8801], ["O", 0.8495, 0.1586, 0.6402], ["O", 0.5037, 0.5293, 0.6389], ["O", 0.0535, 0.2913, 0.8975], ["O", 0.8318, 0.9957, 0.9117], ["N", 0.8033, 0.6355, 0.9621], ["Si", 0.1564, 0.9818, 0.7418], ["O", 0.7203, 0.0244, 0.6921], ["O", 0.4227, 0.1379, 0.8676], ["Zr", 0.3876, 0.2832, 0.772], ["O", 0.4071, 0.7924, 0.8654], ["Si", 0.8116, 0.4858, 0.9517], ["Zr", 0.1919, 0.3185, 0.724], ["N", 0.6019, 0.6005, 0.9153], ["Zr", 0.5411, 0.6807, 0.739], ["Zr", 0.7838, 0.6071, 0.8269], ["Zr", 0.2839, 0.5462, 0.7937], ["O", 0.1585, 0.8434, 0.6425], ["O", 0.099, 0.157, 0.6865], ["Zr", 0.9612, 0.4437, 0.8225], ["O", 0.1822, 0.5618, 0.8318], ["O", 0.9871, 0.6527, 0.8347], ["Si", 0.6554, 0.6524, 0.95], ["Zr", 0.3007, 0.79, 0.9357], ["N", 0.3357, 0.4358, 0.8895], ["N", 0.4949, 0.0127, 0.9581], ["O", 0.7017, 0.6477, 0.7392], ["O", 0.9689, 0.4978, 0.9621], ["O", 0.4936, 0.8038, 0.9171], ["O", 0.8954, 0.4133, 0.8686], ["Si", 0.3192, 0.0108, 0.7972], ["O", 0.209, 0.5346, 0.7155], ["O", 0.995, 0.9951, 0.6381], ["O", 0.3502, 0.6867, 0.6389], ["O", 0.5637, 0.3504, 0.7424], ["Zr", 0.8991, 0.728, 0.7212], ["N", 0.1894, 0.3547, 0.6421], ["Si", 0.1852, 0.2823, 0.8797], ["O", 0.9857, 0.6629, 0.6831], ["Zr", 0.2969, 0.5479, 0.6728], ["Zr", 0.0009, 0.4491, 0.9048], ["O", 0.6452, 0.3191, 0.6398], ["N", 0.7793, 0.7713, 0.8021], ["O", 0.4856, 0.6636, 0.8082], ["Zr", 0.3996, 0.3791, 0.9328], ["O", 0.983, 0.2738, 0.7308], ["O", 0.3239, 0.9988, 0.9171], ["O", 0.1355, 0.2064, 0.8478], ["Zr", 0.6517, 0.6684, 0.6674], ["O", 0.1759, 0.8188, 0.9639], ["O", 0.6457, 0.2116, 0.8354], ["N", 0.3382, 0.9029, 0.8216], ["O", 0.3779, 0.4737, 0.7551], ["N", 0.5101, 0.704, 0.6937], ["N", 0.6665, 0.9602, 0.8204], ["N", 0.2424, 0.1099, 0.8039], ["O", 0.8346, 0.1452, 0.9605], ["O", 0.3669, 0.725, 0.7633], ["O", 0.6371, 0.0992, 0.8913], ["O", 0.8394, 0.8257, 0.6881], ["Si", 0.8582, 0.9054, 0.7754], ["O", 0.8066, 0.6305, 0.6393], ["Si", 0.4357, 0.1237, 0.9421], ["O", 0.652, 0.7214, 0.8527], ["O", 0.2667, 0.7574, 0.6854], ["Si", 0.657, 0.2525, 0.7998], ["Si", 0.6463, 0.7868, 0.8204], ["O", 0.3158, 0.6595, 0.9639], ["Zr", 0.2025, 0.7537, 0.852], ["N", 0.9536, 0.0693, 0.796], ["Si", 0.4885, 0.1774, 0.6554], ["Zr", 0.5284, 0.9951, 0.8503], ["Zr", 0.838, 0.4794, 0.6643], ["Si", 0.6191, 0.3548, 0.7102], ["O", 0.6725, 0.8096, 0.9632], ["N", 0.7709, 0.4381, 0.7996], ["N", 0.9767, 0.8954, 0.7515], ["Zr", 0.4982, 0.6501, 0.8862], ["O", 0.6813, 0.3392, 0.9665], ["O", 0.4655, 0.926, 0.7249], ["N", 0.2426, 0.1654, 0.7421], ["O", 0.8084, 0.4417, 0.9172], ["O", 0.9906, 0.49, 0.6392], ["Zr", 0.2249, 0.73, 0.7319], ["Si", 0.147, 0.8074, 0.6772], ["Zr", 0.009, 0.1191, 0.9367], ["O", 0.6543, 0.4639, 0.857], ["O", 0.1615, 0.9021, 0.8715], ["Zr", 0.5616, 0.9702, 0.765], ["O", 0.5153, 0.2107, 0.6904], ["N", 0.758, 0.1867, 0.7802], ["Zr", 0.8898, 0.0353, 0.6696], ["N", 0.4896, 0.1427, 0.7842], ["O", 0.6806, 0.8445, 0.6409], ["N", 0.3385, 0.1875, 0.6441], ["O", 0.064, 0.4683, 0.7808], ["O", 0.5168, 0.2669, 0.9186], ["Si", 0.2441, 0.2608, 0.6637], ["O", 0.7834, 0.3695, 0.7085], ["Si", 0.127, 0.1673, 0.8124], ["O", 0.6711, 0.5015, 0.6894], ["O", 0.2011, 0.1511, 0.8992], ["N", 0.6973, 0.8939, 0.7595], ["Si", 0.2749, 0.0508, 0.8868]]}, "definitions": "The barrier for holes is the channel's valence edge less the insulator's, and that for electrons is the insulator's conduction edge less the channel's. By our own rule, the glass's valence edge passes over one filled level for every 20 anions, which in oxides usually puts it 0.2 to 0.7 eV under the highest, and with nitrogen can put it further. Its conduction edge passes over up to as many empty levels that are spread over fewer than ten atoms.", "run_times": ["r²SCAN and HSE06 on the channel's crystal (8 atoms): 8 s on 16 vCPUs (Intel Xeon).", "melt, quench and vibrations of the glass with PET-MAD, 6 runs (110 atoms): 3,071 to 3,466 s each on 4 vCPUs (AMD EPYC).", "r²SCAN relaxation of the glass in the DFT code, 6 runs (110 atoms): 198 to 617 s each on 16 vCPUs (AMD EPYC, Intel Xeon).", "levels of the glass in the DFT code, once with HSE06 and twice with dielectric-dependent PBE0, 6 runs (110 atoms): 205 to 353 s each on 16 vCPUs (AMD EPYC, Intel Xeon).", "melt and quench of the insulator on the channel with PET-MAD, 10 runs (288 atoms): 1,504 to 2,338 s each on 16 vCPUs (AMD EPYC).", "r²SCAN relaxation of the stack in the DFT code, 10 runs (384 atoms): 191 to 587 s each on 16 vCPUs (AMD EPYC)."]}